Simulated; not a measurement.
{"formula": "Ba4Ga2O7", "space_group": "P2_1/c", "property": "doping limits", "method": {"name": "r²SCAN supercells of the charged native defects, at one k-point, corrected for their size, and set against HSE06's band edges", "program": "VASP 6.6.1, with our DFT code for the band edges and the permittivity, and pydefect 0.10.1 for the correction", "known_error": "Where two crystals' limits differed by 0.75 eV or more, the one with the lower value had reached the higher measured carrier density in 26 of 26 p-type pairs, mostly against three oxides, and 36 of 47 n-type ones, and in wide gaps the limits can be too hopeful by 0.7 eV or more."}, "notes": ["A limit is the Fermi level at which the first of these native defects costs nothing, and says nothing of whether a dopant dissolves or is shallow.", "Aligned by the mean electrostatic potential, HSE06's valence-band top lies 0.75 eV below r²SCAN's, and its conduction-band bottom 0.23 eV above r²SCAN's, whose gap is 4.07 eV with the supercell's settings. HSE06 can make a gap this wide too narrow, and both limits too hopeful. In our tests the limits were up to 0.7 eV too hopeful in main-group oxides and nitrides, and the gaps fell shortest in salts, while those of titanates and a tantalate were about right. The chemical potentials are bounded by the crystal's competing phases, calculated in our DFT code with r²SCAN at 0 K, and by O₂ at 1000 K and 1 bar, with free energies from CODATA and the NIST-JANAF tables. Any lower form of its own formula is ignored.", "The remaining notes are on the crystal's structure and ground state.", "The gap in r²SCAN is typically 20 to 30% too narrow, by our tests."], "values": {"host_band_gap_eV": 5.04, "p_type_limit_above_valence_band_eV": null, "n_type_limit_below_conduction_band_eV": null, "growth_for_these_limits": "the best for each doping"}, "structure": {"cell": {"a": 17.72, "b": 10.683, "c": 7.293, "beta": 98.77}, "sites": [["Ba", "4e", 0.0773, 0.0841, 0.6754], ["Ba", "4e", 0.0964, 0.7144, 0.5066], ["Ba", "4e", 0.2452, 0.2142, 0.9566], ["Ba", "4e", 0.2503, 0.5452, 0.7945], ["Ba", "4e", 0.4043, 0.7365, 0.5486], ["Ba", "4e", 0.4194, 0.1044, 0.6696], ["Ga", "4e", 0.0661, 0.0737, 0.2036], ["Ga", "4e", 0.2652, 0.5599, 0.299], ["Ga", "4e", 0.4106, 0.071, 0.187], ["O", "2a", 0, 0, 0], ["O", "4e", 0.0064, 0.6559, 0.1816], ["O", "4e", 0.1001, 0.5682, 0.8381], ["O", "4e", 0.1418, 0.1848, 0.1793], ["O", "4e", 0.1827, 0.5344, 0.4186], ["O", "4e", 0.2609, 0.0613, 0.6176], ["O", "4e", 0.2842, 0.7196, 0.2319], ["O", "4e", 0.3445, 0.1773, 0.2837], ["O", "4e", 0.3524, 0.0023, 0.9682], ["O", "4e", 0.4254, 0.5638, 0.8481], ["O", "4e", 0.4946, 0.1603, 0.1497]], "relaxed_in": "r²SCAN", "starting_structure": "a measured one from the Crystallography Open Database"}, "ground_state": {"method": "r²SCAN", "program": "our DFT code", "energy_above_hull_meV_per_atom": 0, "magnetic_order": "none"}, "notes_on_the_results": {"notes": ["The limits are from vacancies of Ba, Ga and O; interstitial Ba, Ga and O; the antisites O on Ba, O on Ga, Ba on O, Ga on O and Ga on Ba. Of the sites of Ba and O, only three each were calculated. Net charges are in brackets, with any spin. With its electrons paired, each is taken at its usual charges, or, if it has none, at growing charges of both signs, up to one that is too great for it, and beyond 4 only as far as its ions' full charges lead. Unpaired electrons are tried where one of those states has a level for them. A listed state needn't be the defect's stable one anywhere in the gap, and at a high charge may include carriers that the host traps beside it. The supercell has 156 atoms, and its images lie 12.9 Å apart. There, at one mean-value k-point, away from Γ, VASP relaxed 146 defect structures with PBEsol, and then, with r²SCAN, each defect's best at each charge that it held. A relaxation stops, often at its first step in the second functional, once it is predicted to gain under 4 meV more in the first or 8 meV in the second, and that gain is counted. One that runs out of steps may have up to 50 meV left. The size correction (after Kumagai and Oba) uses a static permittivity taken as 22 to 23 by axis. In our DFT code's perturbation theory with r²SCAN a polar vibration is too near zero in frequency to fix the permittivity, and that vibration is taken as real and very soft.", "p-type limit: not settled, since the atoms didn't settle around one form of Ga on O (5+), which might pin first. The structures that did settle put it at 1.20 eV or more, counted from the valence-band top into the gap. With the Fermi level at that value, the O vacancy (2+) costs nothing. This is with chemical potentials, counted from the elements at 0 K, of −4.42 eV for Ba, −4.59 eV for Ga and −1.10 eV for O, in equilibrium with O₂ gas at 1000 K and 1 bar and solid BaO from the Materials Project.", "In that growth, with the Fermi level at the valence-band top, the formation energies, in the order in which the donors would pin it, are −2.40 eV for the O vacancy (2+), −3.15 eV for Ba on O (4+), −3.33 eV for Ga on O (5+), −1.35 eV for interstitial Ga (3+), −0.46 eV for Ga on O (4+, spin 1/2), −0.14 eV for interstitial Ba (2+), 0.24 eV for Ba on O (3+, spin 1/2), 0.39 eV for Ga on O (3+), 0.46 eV for Ga on Ba (+), 1.65 eV for interstitial Ga (2+, spin 1/2), 1.51 eV for the O vacancy (+, spin 1/2), 3.22 eV for Ba on O (2+), 3.76 eV for Ga on O (2+, spin 1/2), 2.42 eV for O on Ga (+), 3.93 eV for interstitial Ga (+), 6.66 eV for Ba on O (+, spin 1/2) and 7.19 eV for Ga on O (+). Around the O vacancy (2+), its nearest Ga (at first 1.86 Å away) moves about 0.8 Å outwards.", "n-type limit: not settled, since the atoms didn't settle around one form of O on Ba (4−) and the whole cell rearranged around one form of O on Ga (5−), which might pin first. The structures that did settle put it at 0.85 eV or more, counted from the conduction-band bottom into the gap. With the Fermi level at that value, interstitial O (2−) costs nothing. This is with chemical potentials, counted from the elements at 0 K, of −1.53 eV for Ba, −0.25 eV for Ga and −3.99 eV for O, in equilibrium with solid BaO from the Materials Project and solid BaGa₄ from the Materials Project.", "In that growth, with the Fermi level at the conduction-band bottom, the formation energies, in the order in which the acceptors would pin it, are −1.70 eV for interstitial O (2−), −1.58 eV for the Ba vacancy (2−), −2.06 eV for the Ga vacancy (3−), −2.44 eV for O on Ba (4−), −2.43 eV for O on Ga (5−), 0.02 eV for O on Ba (3−, spin 1/2), 0.08 eV for O on Ga (4−, spin 1/2), 0.84 eV for Ga on O (3−), 1.37 eV for O on Ga (3−), 0.92 eV for the Ga vacancy (2−, spin 1/2), 0.47 eV for Ga on Ba (−), 1.16 eV for Ga on O (2−, spin 1/2), 2.89 eV for O on Ba (2−), 5.85 eV for Ba on O (4−), 1.63 eV for interstitial O (−, spin 1/2), 5.51 eV for Ba on O (3−, spin 1/2), 4.26 eV for O on Ga (2−, spin 1/2), 2.29 eV for Ga on O (−), 5.61 eV for Ba on O (2−), 3.19 eV for the Ba vacancy (−, spin 1/2), 6.03 eV for Ba on O (−, spin 1/2), 6.16 eV for O on Ba (−, spin 1/2) and 7.16 eV for O on Ga (−). Where a defect costs more at a greater charge, by these energies it never takes that charge with the Fermi level in the gap. Interstitial O (2−) has 1 Ga at 1.88 Å and 2 Ba at 2.45 to 2.56 Å, and one O atom has moved 1.4 Å away from it.", "O on Ba (2+), O on Ba (+), O on Ga (3+), O on Ga (2+) and Ga on Ba (2+) are left out, since each doesn't hold that charge here, and takes electrons from the valence band or from distant atoms. Whether a defect holds a charge was tested only in PBEsol or r²SCAN, so a state that is left out might be held with the Fermi level between r²SCAN's band edge and HSE06's. One of the runs for each of O on Ba (4−) and O on Ga (2−, spin 1/2) gave no usable energy, so a cheaper form may have been missed. A hole or an electron in a wide orbital that is made of a band's own states is taken to move with that band's edge from r²SCAN to HSE06. The formation energies above include that change, which is 0.75 eV for the Ba vacancy (−, spin 1/2)."]}, "run_times": {"this_property": ["Our DFT code, r²SCAN single point (78 atoms, 12 k-points): 63 s on 4 vCPUs (Intel Xeon 6975P-C).", "Our DFT code, HSE06 single point with band energies (78 atoms, 4 k-points, bands at 1 k-point): 11 min on 32 vCPUs (AMD EPYC).", "Our DFT code, r²SCAN single point with band energies (78 atoms, 16 k-points, bands at 4 k-points): 1.9 min on 16 vCPUs (Intel Xeon).", "Our DFT code, r²SCAN DFPT Γ-point phonons, permittivity and Born charges with their ground state (78 atoms, 12 k-points, further k-points of its own for the field's response): 18 min on 16 vCPUs (AMD EPYC).", "pydefect, finite-size charge corrections, 184 runs: 2 to 4 s each on 4 vCPUs, summing to 8.5 min.", "Our DFT code, r²SCAN DFPT permittivity and Born charges with their ground state (78 atoms, 12 k-points, further k-points of its own for the field's response): 2.6 min on 16 vCPUs (Intel Xeon).", "Our DFT code, RPA@r²SCAN dielectric matrix at one q-point with its ground state (78 atoms, 2 k-points, 5,693 empty bands, 100 eV screening cutoff): 30 min on 16 vCPUs (AMD EPYC).", "Our DFT code, DD-RSH-CAM single point (78 atoms, 4 k-points): 13 min on 32 vCPUs (AMD EPYC).", "Our DFT code, DD-RSH-CAM's screened stand-in single point with band energies (78 atoms, 4 k-points, bands at 1 k-point): 16 min on 32 vCPUs (AMD EPYC).", "Its runs, timed or not, include those on the perfect crystal, and any on an element, but not those behind its hull of competing phases."]}}